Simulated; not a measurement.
{"formula": "Ca3Ga2N4", "space_group": "C2/c", "property": "band gap under pressure", "method": {"name": "r²SCAN, from cells of slightly less and more volume with the shape and atoms relaxed, at 0 K", "program": "dft", "known_error": "In our tests of r²SCAN on nine mostly stiff crystals without moments, the gap's dE/d ln V was on average 1.0 eV from the measured one and its dE/dP 7 meV per GPa, though a soft crystal's error per GPa can be many times that."}, "notes": ["The remaining notes are on the crystal's structure and ground state.", "The gap in r²SCAN is typically 20 to 30% too narrow, by our tests."], "structure": {"cell": {"a": 10.628, "b": 8.321, "c": 5.553, "beta": 91.19}, "sites": [["Ca", "4e", 0, 0.1016, 0.25], ["Ca", "8f", 0.1163, 0.3647, 0.5449], ["Ga", "8f", 0.203, 0.1192, 0.9054], ["N", "8f", 0.1178, 0.325, 0.0185], ["N", "8f", 0.158, 0.0812, 0.568]], "relaxed_in": "r²SCAN", "starting_structure": "a measured one from the Crystallography Open Database"}, "values": {"gap_slope_with_pressure_meV_per_GPa": 46.1, "gap_slope_with_log_volume_eV": -5.36, "least_direct_gap_slope_with_log_volume_eV": -5.36, "hydrostatic_bulk_modulus_GPa": 116}, "ground_state": {"method": "r²SCAN", "program": "dft", "energy_above_hull_meV_per_atom": 0, "band_gap_eV": 2.56, "magnetic_order": "none"}, "notes_on_the_results": {"notes": ["With 2% less and more volume (steps of 0.02 in ln V), and the shape and atoms relaxed, the pressure changes by +2.43 and −2.22 GPa, which is a bulk modulus of 116 GPa. Each 1% of volume changes a by 0.29%, b by 0.31% and c by 0.41%, and the angles too.", "The r²SCAN gap changes by +107 meV when squeezed and by −108 meV when stretched, so dE/d ln V is −5.36 eV and dE/dP is 46.1 meV per GPa.", "The gap stays direct, so the least direct gap has nearly the same slope."]}, "run_times": {"this_property": ["r²SCAN relaxation in a fixed cell, 9 runs (18 atoms, 180 k-points): from 10 s (1 step) to 20 s (4 steps) on 16 vCPUs (AMD EPYC), summing to 2.4 min.", "r²SCAN single point with band energies, 3 runs (18 atoms, 36 k-points, bands at 58 k-points): 7 to 9 s each on 16 vCPUs (AMD EPYC), summing to 24 s.", "Together these used 44 vCPU-minutes."]}}